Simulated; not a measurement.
{"formula": "V3Co7", "space_group": "C2/m", "property": "relaxed structure and formation energy", "method": {"name": "r²SCAN", "program": "dft", "known_error": "On magnetic metals in our tests, it missed measured formation enthalpies by 0.08 eV per atom and volumes by 2% on average. Its competing phases and elements may have used any of our builds. Put on one zero, their energies agreed within 0.13 meV per atom in nine of ten, but about one magnetic run in fifty ended in another state."}, "notes": ["A learned potential took the relaxation's first steps, and DFT finished it. No distortion of lower symmetry was looked for, except any that an order of spins or orbitals brings, so the crystal may be unstable against one.", "The hull is built from a list of measured and predicted phases of these elements, in the same method. Most of those were relaxed by a learned potential and then loosely by DFT, which in a few left the potential's cell as it was.", "In our tests the cohesive energies of 22 transition metals missed by 0.4 eV per atom on average, and a compound carries its elements' errors in proportion.", "The states at the Fermi level are averaged over about 0.1 eV.", "A label such as V1 counts that element's sites, in the structure's order.", "The formation energy is relative to bcc V and ferromagnetic fcc Co (lower in r²SCAN than its usual form).", "Our list of phases has no other structure of this formula, so none was compared.", "r²SCAN puts the magnetic metals Cr, Fe and Co too low in energy beside many of their compounds, so one that has been made can seem unstable, most of all where that element is among its competing phases. In our tests, the formation energies of CoSb, Co₂P, Zr₂Co, HfCo₂, FeGe, FeSi and Cr₃Si lay about 0.1 to 0.2 eV per atom above measured ones, but those of Pt's alloys with Cr or Fe (CrPt₃, FePt, FePt₃ and Fe₃Pt) lay about as far below.", "r²SCAN can give a metal moments that are too large, or that the real one lacks, and can choose the wrong order."], "caution": "Some of these results are doubtful; see the notes after them.", "values": {"formation_energy_eV_per_atom": -0.01, "energy_above_hull_meV_per_atom": 83, "cohesive_energy_eV_per_atom": 4.72, "band_gap_eV": 0.0, "states_at_fermi_level_per_eV_per_atom": 0.69, "unenhanced_sommerfeld_coefficient_mJ_per_K2_per_mol_of_atoms": 1.64, "density_g_per_cm3": 8.57, "volume_Å3_per_atom": 10.96, "magnetic_order": "ferrimagnetic", "kind_of_order_is_decided_in_this_method": false, "net_moment_μB_per_formula_unit": 3.26, "dimensions_of_bonding": 3, "is_polar": false, "nearest_neighbours_Å": {"V–Co": 2.39, "Co–Co": 2.47}, "neighbours": {"V1": "12 Co at 2.47 to 2.52 Å [cuboctahedron]", "V2": "10 Co at 2.39 to 2.60 Å and 2 V at 2.74 Å [cuboctahedron]", "Co1": "4 V (2 at 2.39 and 2 at 2.47 Å) and 8 Co (4 at 2.49 and 4 at 2.50 Å) [cuboctahedron]", "Co2": "5 V at 2.42 to 2.53 Å and 7 Co at 2.47 to 2.56 Å [cuboctahedron]", "Co3": "7 Co at 2.47 to 2.54 Å and 5 V (2 at 2.47, 2 at 2.49 and 1 at 2.60 Å) [cuboctahedron]", "Co4": "4 V (2 at 2.45 and 2 at 2.51 Å) and 8 Co at 2.47 to 2.51 Å [cuboctahedron]"}, "lowest_mixture_of_other_formulas": [{"formula": "VCo", "space_group": "Pm-3m", "share_of_atoms": 0.6, "formation_energy_eV_per_atom": -0.155, "structure_is_from": "the Materials Project"}, {"formula": "Co", "share_of_atoms": 0.4}], "energy_above_that_mixture_meV_per_atom": 83}, "structure": {"cell": {"a": 12.778, "b": 3.567, "c": 4.946, "beta": 103.56}, "sites": [["V", "2a", 0, 0, 0], ["V", "4i", 0.1925, 0, 0.6184], ["Co", "2c", 0, 0, 0.5], ["Co", "4i", 0.2025, 0, 0.1136], ["Co", "4i", 0.4005, 0, 0.6918], ["Co", "4i", 0.4005, 0, 0.1933]], "relaxed_in": "r²SCAN", "before_relaxation": {"source": "a calculated one from the Alexandria database", "space_group": "C2/m", "cell": {"a": 12.869, "b": 3.547, "c": 4.984, "beta": 103.05}, "sites": [["V", "2a", 0, 0, 0], ["V", "4i", 0.1927, 0, 0.6198], ["Co", "2c", 0, 0, 0.5], ["Co", "4i", 0.2021, 0, 0.1119], ["Co", "4i", 0.3997, 0, 0.6918], ["Co", "4i", 0.4009, 0, 0.1958]]}}, "notes_on_the_results": {"notes": ["The relaxed crystal is itself among the listed phases, one from Alexandria.", "The magnetic order is undecided, since the lowest states are too close to rank with confidence."]}, "run_times": {"relaxation_and_ground_state": ["The learned potential PET-OMat, first guess at the structure, which DFT may not use (10 atoms): 17 s on 4 vCPUs (AMD EPYC).", "r²SCAN single point (10 atoms, 100 k-points, spin-polarised): 75 s on 4 vCPUs (Intel Xeon).", "r²SCAN single point (10 atoms, 450 k-points, spin-polarised, light settings): 54 s on 16 vCPUs (AMD EPYC).", "r²SCAN relaxation (10 atoms, 405 k-points, spin-polarised, 7 steps): 65 s on 4 vCPUs (Intel Xeon 6975P-C).", "r²SCAN single point (10 atoms, 450 k-points, light settings): 18 s on 4 vCPUs (AMD EPYC).", "r²SCAN single point, 75 runs (spin-polarised): from 11 s (10 atoms, 450 k-points, light settings) to 39 s (20 atoms, 400 k-points) on 16 vCPUs (AMD EPYC), summing to 27 min.", "r²SCAN single point (10 atoms, 800 k-points, spin-polarised): 2.3 min on 4 vCPUs (Intel Xeon Platinum 8124M).", "r²SCAN relaxation, 2 runs (20 atoms, spin-polarised): 34 s (168 k-points, 6 steps) and 86 s (400 k-points, 5 steps) on 16 vCPUs (AMD EPYC).", "r²SCAN single point with band energies, 2 runs (10 atoms, 800 k-points, bands at 257 k-points, spin-polarised): 80 s to 3.0 min each on 4 vCPUs (Intel Xeon).", "Together these used 8.7 vCPU-hours."]}}